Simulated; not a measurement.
{"formula": "Co2HfAl", "space_group": "Fm-3m", "property": "magnetic ground state among collinear orders", "method": {"name": "r²SCAN", "program": "dft", "known_error": "On metals of V to Ni other than oxides and halides in our tests, it told rightly whether a magnet has a net moment or is an antiferromagnet in 82 of 96, made strong magnets' net moments 14% too large on average, and gave moments to 13 of 22 that have no magnetic order."}, "notes": ["The moments are spins alone, and a site's is that within a sphere whose radius is about 0.4 of its atom's shortest bond.", "The values with spin–orbit coupling rest on a further run, with no atom moved and the spins started along c. All the others leave it out.", "r²SCAN can give a metal moments that are too large, or that the real one lacks, and can choose the wrong order."], "caution": "Some of these results are doubtful; see the notes after them.", "values": {"magnetic_order": "antiferromagnetic", "kind_of_order_is_decided_in_this_method": true, "net_moment_μB_per_formula_unit": 0.0, "site_moments_μB": {"Co": [1.17, -1.17]}, "with_spin_orbit": {"sizes_of_spin_moments_μB": {"Co": 1.17}}, "without_it_on_the_same_k_points": {"sizes_of_spin_moments_μB": {"Co": 1.17}}, "list_of_orders": [{"order": "the ground state's order (spins opposed in 1/3 of the Co–Co pairs at 3.00 Å)", "energy_meV_per_magnetic_atom": -21}, {"order": "parallel spins (0.8 μB on Co)", "energy_meV_per_magnetic_atom": 0}, {"order": "spins opposed in half of the Co–Co pairs at 3.00 Å", "energy_meV_per_magnetic_atom": 68}, {"order": "spins opposed in 2/3 of the Co–Co pairs at 3.00 Å (0.9 μB on Co)", "energy_meV_per_magnetic_atom": 82}, {"order": "spins opposed in all of the Co–Co pairs at 3.00 Å (0.3 μB on Co)", "energy_meV_per_magnetic_atom": 160}]}, "measured": ["Measured: saturation moment per atom 0.205 μB."], "structure": {"cell": {"a": 6.029}, "sites": [["Co", "8c", 0.25, 0.25, 0.25], ["Hf", "4a", 0, 0, 0], ["Al", "4b", 0.5, 0.5, 0.5]], "relaxed_in": "r²SCAN", "starting_structure": "a calculated one from the Materials Project"}, "ground_state": {"method": "r²SCAN", "program": "dft", "energy_above_hull_meV_per_atom": 0}, "notes_on_the_results": {"notes": ["By their coarse meshes of k-points, the list's energies can be several meV off.", "Spins are opposed in 1/3 of the Co–Co pairs at 3.01 Å and in 2/3 at 4.26 Å. The spins form alternating (100) layers, 3.0 Å apart.", "This is the lowest state found from seven collinear starts. The list's distances and energies, per Co, are from rougher runs with fewer k-points, on the structure relaxed from parallel spins. With the two compared states relaxed and with the full k-points, this state lies 37 meV per Co below parallel spins. The list leaves out the state without moments, which lies at +161.", "In its magnetic order, a distortion strains the crystal by up to 2.1%, which is averaged out in the structure that is given."]}}